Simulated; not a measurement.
{"series": "Guests making the same hops into vacancies of amorphous Cu₅₀Zr₅₀, in which only the guest changes", "guest": "Ag", "host": "amorphous Cu₅₀Zr₅₀", "what": "One Ag atom on a site of Cu or Zr, hopping into a vacancy of that site's element beside it. A real glass needn't diffuse by vacancies, which can close up, above all when it's warm.", "method": "Plane-wave PAW DFT in our DFT code, in neutral cells at the host's own lattice, with a Gaussian smearing of 0.1 eV and no vibrational terms. r²SCAN relaxed the atoms to about 0.025 eV/Å, and ran climbing-image elastic bands to 0.06, at the one k-point (¼, ¼, ¼) and without the program's default test that a top has only one unstable direction. Its energies are single points with a search for lower electronic states, on a shifted 2×2×2 mesh, with a smooth cutoff centred on 510 eV, and are extrapolated to no smearing. PBEsol and RPBE have the same structures, scaled to the host's volume in that functional, with no relaxation or search of their own, so a very low barrier can come out negative. They start from r²SCAN's state, or for a foreign guest from V to Ni afresh, with a moment on it.", "search": "The learned potential PET-MAD-S 1.6 tried 96 random vacancies, each with up to three of its nearest like atoms. 54 stayed open at both ends of a hop with a barrier, and each took its easiest such hop. r²SCAN ran 12 of them for the host's own atom, and these are among those that it confirmed. So they aren't a fair sample of all its sites, and probably favour that atom over a guest. A guest starts from that atom's band. The potential also relaxed three bowed paths for it, and r²SCAN ran the lowest that went another way, if that was about as low. Other neighbours' hops, and the vacancy's way back round the guest, weren't tried.", "definitions": "The substitution energy is that of exchanging a host atom for the guest, with both elements as reservoirs. It and the binding count from any lower state to which the host relaxed once its atom was put back (host_settled_by_eV). A vacancy's formation energy is against its own element too. The binding is positive where the guest makes the vacancy cheaper to form. The barrier is the path's top over its start. The activation over the host's own atom is the guest's barrier, less that atom's on the same hop and less the binding. An element's reference is its crystal, relaxed in each functional: face-centred cubic Ag; face-centred cubic Cu; hexagonal close-packed Zr. A rate is (kT/h) exp(−barrier/kT), with that prefactor assumed, for a guest that is already at the start. It ignores the hop back, and so is no rate of diffusion. Neighbours lie within 0.45 Å of the sum of the two covalent radii. Charges and volumes are Bader's, and are null where the program warned of unstable basins at or beside the guest, and for Be, whose charges proved erratic. Moments are Hirshfeld's, and in a host that is otherwise no magnet a small one on the cell alone may be an artefact. atoms_near lists those within 3.6 Å of the guest, by their x, y and z from it in Å. band is at the one k-point, and gives each image's distance of the guest from its start in Å, and its energy in eV. Of the other bands, an unfinished one was usually stopped as too high, so its top is no saddle, and one to no well ends under 0.05 eV below its top. band's_warnings are the program's own codes. estimated_change_at_a_relaxed_volume_eV comes from the pressures and the bulk modulus, and isn't included in any value.", "lab_check": "This missed its check. In 14 cases in glasses of metals alone, changes between guests in the main method's mean activation over the host's own atom were set against those in measured activation energies of diffusion (Hahn et al., 1987; Dörner and Mehrer, 1991; Sharma et al., 1994; Faupel et al., 2003). They were off by a mean of 0.28 eV, or 99% of their measured size, and 3 of the 6 over 0.3 eV had the right sign. No barrier, binding, substitution energy or vacancy's energy was checked by itself.", "known_errors": "Sites differ, and one guest's barriers in one host scatter by a median 60% of their mean. A missed path leaves a barrier too high. Twice as many bowed paths from another seed moved 48 barriers by a mean of 0.000 eV (0.0% of their mean size). Going from the one k-point to the mesh moved 1309 barriers of voids and vacancies by a mean of 0.05 eV (5% of their mean size), and a 3×3×3 mesh then moved 16 voids' barriers by a mean of 0.02 eV (1% of their mean size). VASP's r²SCAN, on the same structures, differed from 23 barriers by a mean of 0.005 eV (0.5% of their mean size). The test of a top's order left 13 voids' barriers unchanged, 12 of them in metallic glasses. Three more, in trial cells of nitrides, gave no comparison, as the repeat found a lower start. No larger cell was tried.", "the_host": {"cells": "3 periodic cells with no surface, chosen from four or five for a low energy and no strong Bragg peak, though so small a cell can be partly ordered or demixed. Learned potentials quenched them from the melt (NEP89, under 1 GPa, at about 1 and 6 K/ps). The learned PET-MAD-S 1.6 annealed each briefly and kept whichever of 530 or more local disturbances, swaps of unlike atoms among them, lowered it, and r²SCAN relaxed it to about zero stress. Such a glass can still settle further, and a deposited film can be more porous, less pure or crystalline.", "atoms_in_a_cell": {"Cu": 50, "Zr": 50}, "in_r²SCAN_without_spin": {"density_g_cm3": 7.39, "one_cell's_rough_bulk_modulus_GPa": 120, "states_at_the_Fermi_level_per_eV_and_atom": 0.82}}, "over_the_hops": {"on_Cu_sites": {"substitution_energy_eV": {"count": 3, "mean": {"r²SCAN": 0.58, "PBEsol": 0.47, "RPBE": 0.54}, "r²SCAN's_range": [0.36, 0.76], "r²SCAN's_standard_error": 0.12, "methods'_agreement_beyond_0.05_eV": {"on_each_member's_sign": {"agree": 3, "disagree": 0}, "on_each_pair's_order": {"agree": 3, "disagree": 0}}}, "binding_to_the_vacancy_eV": {"count": 2, "mean": {"r²SCAN": 0.07, "PBEsol": 0.07, "RPBE": 0.1}, "r²SCAN's_range": [-0.07, 0.21], "r²SCAN's_standard_error": 0.14, "methods'_agreement_beyond_0.05_eV": {"on_each_member's_sign": {"agree": 2, "disagree": 0}, "on_each_pair's_order": {"agree": 1, "disagree": 0}}}, "barrier_eV": {"count": 1, "mean": {"r²SCAN": 1.59, "PBEsol": 1.54, "RPBE": 1.39}, "methods'_agreement_beyond_0.05_eV": {"on_each_member's_sign": {"agree": 1, "disagree": 0}}}, "activation_over_the_host's_own_atom_eV": {"count": 1, "mean": {"PBEsol": -0.22, "RPBE": -0.23}, "methods'_agreement_beyond_0.05_eV": {"on_each_member's_sign": {"agree": 1, "disagree": 0}}}}, "on_Zr_sites": {"substitution_energy_eV": {"count": 1, "mean": {"r²SCAN": 0.42, "PBEsol": 0.29, "RPBE": 0.37}, "methods'_agreement_beyond_0.05_eV": {"on_each_member's_sign": {"agree": 1, "disagree": 0}}}, "binding_to_the_vacancy_eV": {"count": 1, "mean": {"r²SCAN": -0.05, "PBEsol": -0.18, "RPBE": -0.07}, "methods'_agreement_beyond_0.05_eV": {"on_each_member's_sign": {"agree": 0, "disagree": 0, "too_close_to_tell": 1}}}, "barrier_eV": {"count": 1, "mean": {"r²SCAN": 0.61, "PBEsol": 0.63, "RPBE": 0.52}, "methods'_agreement_beyond_0.05_eV": {"on_each_member's_sign": {"agree": 1, "disagree": 0}}}, "activation_over_the_host's_own_atom_eV": {"count": 1, "mean": {"r²SCAN": 0.39, "PBEsol": 0.56, "RPBE": 0.3}, "methods'_agreement_beyond_0.05_eV": {"on_each_member's_sign": {"agree": 1, "disagree": 0}}}}}, "hops": [{"hop": 1, "cell": 1, "between_sites_of": "Cu", "no_barrier": "From both sites the guest relaxed to within 1 Å of one place, so it makes no hop between them.", "substitution_energy_eV": {"r²SCAN": 0.62, "PBEsol": 0.51, "RPBE": 0.56}, "binding_to_the_vacancy_eV": {"r²SCAN": 0.21, "PBEsol": 0.21, "RPBE": 0.25}, "barrier_of_the_host's_own_atom_eV": {"r²SCAN": 0.57, "PBEsol": 0.59, "RPBE": 0.5}, "vacancy's_formation_energy_with_no_guest_eV": {"r²SCAN": 0.63, "PBEsol": 0.57, "RPBE": 0.49}, "in_r²SCAN": {"with_no_vacancy": {"distance_from_the_site_Å": 0.1, "neighbours": {"Cu": {"count": 5, "shortest_Å": 2.52, "mean_Å": 2.76}, "Zr": {"count": 6, "shortest_Å": 2.77, "mean_Å": 2.87}}, "charge_e": -1.02, "volume_Å³": 20.2, "moment_μB": 0.0}, "at_the_start": {"neighbours": {"Cu": {"count": 5, "shortest_Å": 2.75, "mean_Å": 2.92}, "Zr": {"count": 6, "shortest_Å": 2.77, "mean_Å": 2.91}}, "charge_e": -0.98, "volume_Å³": 21.9, "moment_μB": 0.0}}}, {"hop": 2, "cell": 1, "between_sites_of": "Zr", "barrier_eV": {"r²SCAN": 0.61, "PBEsol": 0.63, "RPBE": 0.52}, "end_over_start_eV": {"r²SCAN": 0.03, "PBEsol": -0.02, "RPBE": 0.0}, "substitution_energy_eV": {"r²SCAN": 0.42, "PBEsol": 0.29, "RPBE": 0.37}, "binding_to_the_vacancy_eV": {"r²SCAN": -0.05, "PBEsol": -0.18, "RPBE": -0.07}, "activation_over_the_host's_own_atom_eV": {"r²SCAN": 0.39, "PBEsol": 0.56, "RPBE": 0.3}, "barrier_of_the_host's_own_atom_eV": {"r²SCAN": 0.26, "PBEsol": 0.25, "RPBE": 0.29}, "vacancy's_formation_energy_with_no_guest_eV": {"r²SCAN": 2.32, "PBEsol": 2.31, "RPBE": 2.01}, "log10_of_the_hop's_rate_per_s": {"100 °C": {"r²SCAN": 4.6, "PBEsol": 4.3, "RPBE": 5.9, "spread": 1.6}, "400 °C": {"r²SCAN": 8.6, "PBEsol": 8.4, "RPBE": 9.3, "spread": 0.9}}, "in_r²SCAN": {"with_no_vacancy": {"distance_from_the_site_Å": 0.1, "neighbours": {"Cu": {"count": 6, "shortest_Å": 2.69, "mean_Å": 2.8}, "Zr": {"count": 7, "shortest_Å": 2.98, "mean_Å": 3.18}}, "charge_e": -0.66, "volume_Å³": 20.5, "moment_μB": 0.0}, "at_the_start": {"neighbours": {"Cu": {"count": 5, "shortest_Å": 2.67, "mean_Å": 2.74}, "Zr": {"count": 6, "shortest_Å": 2.97, "mean_Å": 3.17}}, "charge_e": -0.61, "volume_Å³": 21.9, "moment_μB": 0.0, "cell's_moment_μB": 0.0}, "at_the_top": {"neighbours": {"Cu": {"count": 4, "shortest_Å": 2.55, "mean_Å": 2.7}, "Zr": {"count": 3, "shortest_Å": 2.93, "mean_Å": 3.01}}, "charge_e": -0.43, "volume_Å³": 23.1, "moment_μB": 0.0, "atoms_near": "Cu 0.96 2.04 -1.20; Cu -0.65 -2.02 1.58; Cu -1.15 2.47 0.15; Cu 0.11 -1.19 -2.62; Zr -2.28 0.51 1.76; Zr 1.15 -2.64 -0.55; Zr 2.81 -0.02 -1.50; Cu -0.19 2.03 2.59; Cu -2.08 0.00 -2.92"}, "moving_most_across_the_top": "the guest", "at_the_end": {"neighbours": {"Cu": {"count": 7, "shortest_Å": 2.63, "mean_Å": 2.82}, "Zr": {"count": 6, "shortest_Å": 2.95, "mean_Å": 3.2}}, "charge_e": -0.54, "volume_Å³": 20.9, "moment_μB": 0.0, "cell's_moment_μB": 0.8}, "jump_Å": 2.94, "neighbours_left_behind": 7, "other_atoms_that_moved_over_1_Å": [], "band": [[0.0, 0.0], [0.1, 0.02], [0.5, 0.19], [0.9, 0.39], [1.1, 0.46], [1.5, 0.57], [2.1, 0.4], [2.4, 0.25], [2.7, 0.14], [2.9, 0.07], [2.9, 0.05]], "other_bands'_tops_eV": ["0.57"], "moved_with_spin": false, "rise_in_the_cell's_pressure_from_start_to_top_GPa": 0.09, "estimated_change_at_a_relaxed_volume_eV": {"barrier": 0.01}}}, {"hop": 3, "cell": 2, "between_sites_of": "Cu", "barrier_eV": {"r²SCAN": 1.59, "PBEsol": 1.54, "RPBE": 1.39}, "end_over_start_eV": {"r²SCAN": -0.41, "PBEsol": -0.44, "RPBE": -0.41}, "substitution_energy_eV": {"r²SCAN": 0.36, "PBEsol": 0.26, "RPBE": 0.35}, "binding_to_the_vacancy_eV": {"r²SCAN": -0.07, "PBEsol": -0.07, "RPBE": -0.06}, "activation_over_the_host's_own_atom_eV": {"r²SCAN": -0.2, "PBEsol": -0.22, "RPBE": -0.23}, "barrier_of_the_host's_own_atom_eV": {"PBEsol": 1.83}, "vacancy's_formation_energy_with_no_guest_eV": {"PBEsol": 1.41, "RPBE": 1.33}, "log10_of_the_hop's_rate_per_s": {"100 °C": {"r²SCAN": -8.6, "PBEsol": -7.9, "RPBE": -5.9, "spread": 2.7}, "400 °C": {"r²SCAN": 1.2, "PBEsol": 1.6, "RPBE": 2.8, "spread": 1.6}}, "in_r²SCAN": {"with_no_vacancy": {"distance_from_the_site_Å": 0.1, "neighbours": {"Cu": {"count": 2, "shortest_Å": 2.72, "mean_Å": 2.93}, "Zr": {"count": 9, "shortest_Å": 2.74, "mean_Å": 2.95}}, "charge_e": -1.62, "volume_Å³": 24.3, "moment_μB": 0.0, "cell's_moment_μB": 2.8}, "at_the_start": {"neighbours": {"Cu": {"count": 1, "shortest_Å": 2.7, "mean_Å": 2.7}, "Zr": {"count": 9, "shortest_Å": 2.76, "mean_Å": 2.95}}, "charge_e": -1.81, "volume_Å³": 26.1, "moment_μB": 0.0, "cell's_moment_μB": 0.9}, "at_the_top": {"neighbours": {"Cu": {"count": 2, "shortest_Å": 2.99, "mean_Å": 3.1}, "Zr": {"count": 6, "shortest_Å": 2.71, "mean_Å": 2.93}}, "charge_e": -1.07, "volume_Å³": 25.4, "moment_μB": 0.0, "cell's_moment_μB": 1.0, "atoms_near": "Zr -1.73 1.64 1.29; Zr 1.77 -0.86 -1.90; Zr 0.81 -2.61 0.93; Zr -1.73 -0.31 -2.30; Cu -1.45 2.23 -1.38; Zr -0.28 -0.84 2.95; Cu 0.49 1.52 -2.78; Zr 1.44 2.86 -0.65; Cu -3.53 0.22 -0.07"}, "moving_most_across_the_top": "the guest", "at_the_end": {"neighbours": {"Cu": {"count": 2, "shortest_Å": 2.74, "mean_Å": 2.77}, "Zr": {"count": 9, "shortest_Å": 2.84, "mean_Å": 3.08}}, "charge_e": -1.21, "volume_Å³": 23.3, "moment_μB": 0.0, "cell's_moment_μB": 1.4}, "jump_Å": 3.23, "neighbours_left_behind": 6, "other_atoms_that_moved_over_1_Å": ["Cu 1.2", "Zr 1.1"], "band": [[0.0, 0.0], [0.1, 0.09], [0.5, 0.46], [1.2, 1.23], [1.9, 1.57], [2.6, 0.81], [3.1, 0.08], [3.3, -0.21], [3.4, -0.26], [3.3, -0.3], [3.2, -0.36]], "moved_with_spin": false, "rise_in_the_cell's_pressure_from_start_to_top_GPa": 0.12, "estimated_change_at_a_relaxed_volume_eV": {"barrier": 0.0}}}, {"hop": 4, "cell": 3, "between_sites_of": "Cu", "no_barrier": "From both sites the guest relaxed to within 1 Å of one place, so it makes no hop between them.", "no_binding": "The guest's places with and without the vacancy are 2.2 Å apart, so the difference between two sites would count as binding.", "doubts": ["At the start, the guest lies over 1 Å from its place in the hop of the host's own atom."], "substitution_energy_eV": {"r²SCAN": 0.76, "PBEsol": 0.66, "RPBE": 0.71}, "barrier_of_the_host's_own_atom_eV": {"r²SCAN": 0.12, "PBEsol": 0.07, "RPBE": 0.08}, "in_r²SCAN": {"with_no_vacancy": {"distance_from_the_site_Å": 0.0, "neighbours": {"Cu": {"count": 3, "shortest_Å": 2.53, "mean_Å": 2.59}, "Zr": {"count": 7, "shortest_Å": 2.72, "mean_Å": 2.91}}, "charge_e": null, "moment_μB": 0.0, "cell's_moment_μB": 1.2}, "at_the_start": {"neighbours": {"Cu": {"count": 4, "shortest_Å": 2.67, "mean_Å": 2.76}, "Zr": {"count": 7, "shortest_Å": 2.91, "mean_Å": 2.98}}, "charge_e": null, "moment_μB": 0.0, "cell's_moment_μB": 0.0}}}], "run_times": ["r²SCAN relaxations and elastic bands in our DFT code, for a hop into a vacancy, 2 runs (99 atoms): 26 to 31 s each on one H100.", "searches for lower electronic states, and single points in r²SCAN, PBEsol and RPBE, in our DFT code, 14 runs (99 to 100 atoms): 47 to 304 s each on one H200.", "a search for paths on the learned potential PET-MAD-S 1.6, 4 runs (99 atoms): 48 to 678 s each on 4 vCPUs (AMD EPYC).", "r²SCAN relaxations and elastic bands in our DFT code, for a hop into a vacancy, 6 runs (99 atoms): 23 to 48 s each on one H200.", "r²SCAN relaxations in our DFT code, of a guest on the host's site, 4 runs (100 atoms): 14 to 16 s each on one H200.", "r²SCAN relaxation of an element's crystal in our DFT code, 3 runs (1 to 2 atoms): 8 to 12 s each on 8 vCPUs (AMD EPYC).", "PBEsol relaxation of an element's crystal in our DFT code, 3 runs (1 to 2 atoms): 6 to 8 s each on 8 vCPUs (AMD EPYC).", "RPBE relaxation of an element's crystal in our DFT code, 3 runs (1 to 2 atoms): 7 to 9 s each on 8 vCPUs (AMD EPYC).", "searches for lower electronic states, and single points in r²SCAN, PBEsol and RPBE, in our DFT code (100 atoms): 48 s on one H100."]}